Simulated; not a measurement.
{"formula": "C30H22Cl6N6Pd", "space_group": "P-1", "property": "effective masses", "method": {"name": "r²SCAN+rVV10 without spin–orbit coupling or phonons, as the bare bands' conductivity masses, averaged over each edge's carriers at 300 K", "program": "The DFT code and BoltzTraP2 26.3.1"}, "notes": ["A carrier's mass is the harmonic mean over directions.", "The distance to the next band is the least at one k-point, among the states within 0.1 eV of the edge.", "A density-of-states mass gives the effective density of states at 300 K, and can lie under the conductivity mass where a band isn't parabolic.", "Coordinates of k are in the reciprocal axes of the conventional cell."], "caution": "The crystal's structure or ground state is in some doubt; see the notes after the results.", "values": {"electron_mass_mₑ": 11, "electron_masses_by_direction_mₑ": {"at 6° from the normal to the ab plane": 6.7, "at 5° from b": 9.4, "at 3° from the normal to the bc plane": 42}, "electron_density_of_states_mass_mₑ": 6.9, "effective_density_of_conduction_states_at_300_K_per_cm3": 4.6e+20, "conduction_bottom_at": "zone-boundary point k = (0.5, 0, 0.5)", "distance_to_the_next_conduction_band_eV": 0.01, "hole_mass_mₑ": 8.9, "hole_masses_by_direction_mₑ": {"at 7° from c": 4.9, "at 7° from the normal to the ac plane": 13, "at 9° from a": 17}, "hole_density_of_states_mass_mₑ": 5.6, "effective_density_of_valence_states_at_300_K_per_cm3": 3.3e+20, "valence_top_at": "zone-boundary point k = (0, 0, 0.5)", "distance_to_the_next_valence_band_eV": 0.15}, "structure": {"cell": {"a": 9.086, "b": 9.36, "c": 9.585, "alpha": 78.89, "beta": 84.58, "gamma": 66.21}, "sites": [["Pd", "1a", 0, 0, 0], ["C", "2i", 0.0455, 0.8817, 0.7186], ["C", "2i", 0.0582, 0.3233, 0.6481], ["C", "2i", 0.0681, 0.5746, 0.281], ["C", "2i", 0.0926, 0.6652, 0.1508], ["C", "2i", 0.1058, 0.1728, 0.735], ["C", "2i", 0.1299, 0.7452, 0.6559], ["C", "2i", 0.1565, 0.6873, 0.8935], ["C", "2i", 0.1792, 0.6038, 0.0319], ["C", "2i", 0.2024, 0.6233, 0.7653], ["C", "2i", 0.2509, 0.3188, 0.0139], ["C", "2i", 0.2872, 0.4339, 0.0583], ["C", "2i", 0.3501, 0.1606, 0.0546], ["C", "2i", 0.4248, 0.3843, 0.1381], ["C", "2i", 0.4525, 0.839, 0.3616], ["C", "2i", 0.4822, 0.7766, 0.8288], ["N", "2i", 0.015, 0.1786, 0.8539], ["N", "2i", 0.0619, 0.8487, 0.8596], ["N", "2i", 0.4817, 0.112, 0.1325], ["H", "2i", 0.025, -0.0001, 0.3337], ["H", "2i", 0.114, 0.3518, 0.5484], ["H", "2i", 0.1303, 0.448, 0.3108], ["H", "2i", 0.1343, 0.7392, 0.5441], ["H", "2i", 0.1446, 0.3515, 0.9524], ["H", "2i", 0.201, 0.063, 0.7159], ["H", "2i", 0.2749, 0.501, 0.7579], ["H", "2i", 0.3223, 0.0688, 0.0239], ["H", "2i", 0.3758, 0.8168, 0.7651], ["H", "2i", 0.458, 0.4692, 0.1754], ["H", "2i", 0.466, 0.1173, 0.7058], ["Cl", "2i", 0.3178, 0.9977, 0.4452], ["Cl", "2i", 0.346, 0.7849, 0.2494], ["Cl", "2i", 0.4391, 0.3264, 0.511]], "relaxed_in": "r²SCAN+rVV10", "starting_structure": "a measured one from the Crystallography Open Database"}, "ground_state": {"method": "r²SCAN+rVV10", "program": "dft", "energy_above_hull_meV_per_atom": 374, "magnetic_order": "none"}, "notes_on_the_results": {"notes": ["The remaining notes are on the crystal's structure and ground state.", "In our tests on crystals of molecules, so narrow a gap in r²SCAN+rVV10 was typically 25 to 40% narrower than HSE06's."], "on_the_method": {"known_error": "We have no test on crystals of molecules or on bands as narrow as its electrons' and holes', whose masses depend strongly on the functional, and whose real carriers often hop as small polarons."}}, "run_times": {"this_property": ["r²SCAN+rVV10 single point with band energies, 4 runs (65 atoms, 18 k-points): from 44 s (bands at 42 k-points) to 2.1 min (bands at 320 k-points) on 16 vCPUs (Intel Xeon), summing to 6.1 min.", "BoltzTraP2, band interpolation and Boltzmann transport (65 atoms, 6 bands, 295 irreducible k-points): 3 s on 4 vCPUs (AMD EPYC).", "Together these used 97 vCPU-minutes."]}}